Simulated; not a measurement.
{"formula": "Ba2PaScAs4", "space_group": "P2/m", "property": "orbital make-up of the electronic states", "method": {"name": "r²SCAN+rVV10, with Löwdin's projections of the states", "program": "our DFT code", "known_error": "In our tests on 61 crystals, our DFT code and VASP agreed within 0.05 eV on a centre and 1 point on a share nine times in ten, but another choice of orbitals often changes a share by 10 to 60% of itself, and typically moves a centre by 0.1 eV, or by 0.3 for an early metal's d and 0.7 for a metal's p."}, "notes": ["Our DFT code projects the states on free atoms' orbitals, made orthogonal by Löwdin's method, and our own script averages over energy, so counts and shares are approximate.", "A shell's centre is the mean energy of the middle 80% of its filled states, over all its element's atoms, and its marks are the means around their 10% and 90% points. Its count includes its share of the bonds, so a formally empty shell has one too.", "Energies are from the valence-band top, and states are counted down to −12 eV, or −17 for Ba 5p, Pa 6d, Sc 3d, As 4s and As 4p. A shell may have gaps between its marks, so its centre is a mean and needn't be a level. Weight in a distant band can pull a mark far out, and the centre too.", "In reality the 5f states of Pa are much changed by spin–orbit coupling and by correlation, which are left out, so their figures are only a rough guide.", "The shares of the highest filled and the lowest empty state are means over any states that are degenerate with them. Those within 0.3 eV can differ, since a flatter band nearby can outweigh that state.", "The rest of the states lies in shells that aren't named, such as most elements' outer s, or in no orbital, as between the atoms. Most metals' empty p shells aren't projected on, so their neighbours' counts and shares take in part of that weight.", "The empty d shell of Ba is projected on for the shares, and not for the counts.", "The d shells of Ba, Pa and Sc are wide enough to take in part of the neighbours' states, so their weight in the filled states can be too high.", "These states are calculated without spin–orbit coupling, which would split Ba 5p.", "The remaining notes are on the crystal's structure and ground state.", "Few compounds of Pa have been made, so a missing competing phase is likelier than usual."], "caution": "The crystal's structure or ground state is in some doubt; see the notes after the results.", "structure": {"cell": {"a": 7.239, "b": 4.275, "c": 7.781, "beta": 108.46}, "sites": [["Ba", "1a", 0, 0, 0], ["Ba", "1e", 0.5, 0.5, 0], ["Pa", "1f", 0, 0.5, 0.5], ["Sc", "1g", 0.5, 0, 0.5], ["As", "2m", 0.2357, 0, 0.7015], ["As", "2n", 0.2658, 0.5, 0.3005]], "relaxed_in": "r²SCAN+rVV10", "starting_structure": "a calculated one from the Alexandria database"}, "values": {"filled_shells": {"Ba 5p": {"electrons_per_atom": 6.0, "centre_eV": -13.17, "lower_mark_eV": -13.6, "upper_mark_eV": -12.2}, "Pa 6d": {"electrons_per_atom": 2.9, "centre_eV": null, "lower_mark_eV": null, "upper_mark_eV": -1.3}, "Pa 5f": {"electrons_per_atom": 1.6, "centre_eV": -1.04, "lower_mark_eV": -2.8, "upper_mark_eV": -0.5}, "Sc 3d": {"electrons_per_atom": 1.6, "centre_eV": null, "lower_mark_eV": null, "upper_mark_eV": -0.8}, "As 4s": {"electrons_per_atom": 1.6, "centre_eV": -9.67, "lower_mark_eV": -10.6, "upper_mark_eV": -8.8}, "As 4p": {"electrons_per_atom": 4.2, "centre_eV": -1.73, "lower_mark_eV": -3.0, "upper_mark_eV": -0.7}}, "shares_within_0.3_eV_of_the_valence_band_top_percent": {"As 4p": 68, "Pa 5f": 13, "Ba 5d": 10, "Sc 3d": 3, "Pa 6d": 2, "the rest": 4}, "shares_within_0.3_eV_of_the_conduction_band_bottom_percent": {"Ba 5d": 46, "Pa 6d": 22, "Sc 3d": 13, "Pa 5f": 11, "As 4p": 5, "the rest": 3}, "shares_of_the_highest_filled_state_percent": {"As 4p": 79, "Ba 5d": 13, "Pa 6d": 3, "the rest": 6}, "shares_of_the_lowest_empty_state_percent": {"Ba 5d": 54, "Pa 6d": 30, "Sc 3d": 12, "As 4p": 2, "the rest": 3}}, "ground_state": {"method": "r²SCAN+rVV10", "program": "our DFT code", "energy_above_hull_meV_per_atom": 40, "magnetic_order": "none"}, "notes_on_the_results": {"notes": ["Part of Pa 6d lies far down, among the s bands, which pull its lower mark down to −9.9 eV, and can pull its centre too, which comes out at −3.31 eV, so neither is given as a value.", "Part of Sc 3d lies far down, among the s bands, which pull its lower mark down to −6.1 eV, and can pull its centre too, which comes out at −1.61 eV, so neither is given as a value.", "The highest energy at which Ba 5p holds most of the states is −12.81 eV, and the next band begins 1.95 eV above that.", "The remaining notes are on the crystal's structure and ground state.", "In r²SCAN+rVV10, a gap as narrow as this crystal's is often half the real one, or less."]}, "run_times": {"this_property": ["Our DFT code, r²SCAN+rVV10 single point with density of states, 2 runs (8 atoms, 140 k-points, 832-point k-mesh for the density of states): 18 to 59 s each on 16 vCPUs.", "Of these, the runs added for the analysis of the shells (methods run: r²SCAN+rVV10) used 16 vCPU-minutes.", "Of these, the runs added for the analysis of the band edges (methods run: r²SCAN+rVV10) used 4.8 vCPU-minutes.", "A calculation may also rest on runs that weren't added for it."]}}